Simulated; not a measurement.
{"material": "amorphous SiO₂/largely crystalline HfO₂ with an oxide layer of 75% Ti and 25% Lu", "family": "dipole layers between amorphous silica and largely crystalline hafnia", "design": {"dopant": "Ti", "codopant": "Lu", "share": 25}, "added_cations_1e14_per_cm2": {"Lu": 1.81, "Ti": 5.44}, "method": "Learned potentials made this structure. NEP89 quenched the two films, and PET-MAD relaxed them, and then, with every mass set to 25 u, melted the middle of the stack at 5000 K, held it at 3200 K for 4.5 ps, cooled it to 1400 K in 9 ps and then to 100 K, and relaxed it. r²SCAN at 500 eV (PAW, Γ point, dipole correction) then relaxed it for up to 12 steps, towards 0.12 eV/Å. Atoms tagged 0 stayed where the potentials put them, and those tagged 2 moved as one body. The undoped stacks' and crystalline oxides' values were calculated beforehand in the DFT code, with the same PAW files. A threshold shift is the vacuum step of a blank, which is the same stack with a layer of HfO₂, less this stack's.", "check_against_measurements": "This method missed its check: for six elements, differences between mean shifts were 0.32 V off, where 0.25 was allowed and predicting no change gives 0.44. That supports a large change's direction, and not its size. The other quantities are unchecked. No measured shift was compared for Lu. Measured with Ti alone, in other stacks: about +0.25 V for 1 nm of its oxide (Maeng et al., Applied Physics Letters 96, 082905, 2010).", "limits": "There is no silicon channel, gate metal or fixed charge, and the layer was put at the interface by hand. The potentials have no explicit long-range electrostatics. PET-MAD's energies favour large dipoles more than r²SCAN's do, so it probably exaggerates differences between layers. The slab's free faces can set its gap. The melt's height is fixed by an assumed volume for each oxide, which the added thickness mostly repeats.", "note": "This is one small glass. Its step scatters from glass to glass by 0.6 to 1.2 V, depending on the layer, so only the mean of many is a prediction. A state's shares are as the DFT code divides it among the atoms, and another division would give other shares.", "zero_of_the_shifts": "The blank only adds HfO₂ to HfO₂, which should shift nothing, yet its vacuum step lies 0.26 ± 0.05 V from that of the stack with no layer, for an unknown cause. So the zero of these shifts is unsure by about that much, and those from the blank were mostly more negative than the measured ones. This layer's mean shift is negative from the blank and positive from the stack with no layer, so the calculation doesn't show which way it moves a threshold.", "threshold_shift_of_all_cells_V": {"mean": -0.099, "standard_error": 0.064, "cells": 126, "mean_from_the_stack_with_no_layer": 0.167}, "r2SCAN": {"vacuum_step_hafnia_less_silica_eV": -0.33, "slab_gap_eV": 2.615, "highest_filled_state_shares": {"O": 0.95, "Si": 0.0, "Hf": 0.05, "Lu": 0.0, "Ti": 0.0}, "lowest_empty_state_shares": {"O": 0.2, "Si": 0.0, "Hf": 0.02, "Lu": 0.0, "Ti": 0.77}, "threshold_shift_V": -1.052, "largest_force_left_eV_per_angstrom": 0.112, "dopants": {"Lu": {"effective_coordination_number": 5.64, "oxygen_bond_angstrom": 2.229, "share_of_its_oxygens_on_Si": 0.9, "share_of_its_oxygens_on_Hf": 0.1}, "Ti": {"effective_coordination_number": 4.32, "oxygen_bond_angstrom": 1.857, "share_of_its_oxygens_on_Si": 0.29, "share_of_its_oxygens_on_Hf": 0.57}}, "Si_O_Si_bridges": 41, "oxygens_on_one_Si": 14, "O_O_bonds": 0}, "structure_from_the_learned_potentials": {"cell_angstrom": [10.5, 10.5, 29.0], "elements": "O O O O O O O O Si O Si O O O Si O Si O O Si O Si O O Si Si Si O O O Si O O O Si O Si O O O Si O O O O O O O O Si Si Si Si O Si O O O O Si O O Si O Si O Si O O O Si Si Hf O O Hf Hf O O O O Hf O O O O O Hf O Hf O O O O Hf O O Hf O Hf O Hf O O O O O O Hf O O O O Hf Hf Hf O Hf O O Hf O O O Hf O Hf O O O Hf Hf O O Hf O Hf O O O Hf O Hf O Lu O O O O Ti O Ti O O Lu Ti Ti O O O O Ti O O O O Ti", "tags": "00101010110110110010100000011110010101010110100010100010111100111010101121212222121221211112112121121212221122221211212211212212212211211112121111111111111111111111111", "positions_angstrom": [[5.346, 7.885, 5.538], [6.791, 5.822, 5.939], [8.451, 0.382, 13.335], [0.037, 2.566, 6.754], [2.769, 4.288, 12.09], [3.437, 4.273, 8.173], [7.979, 4.13, 12.301], [1.665, 0.792, 5.786], [4.353, 7.552, 13.806], [7.379, 0.684, 10.755], [1.586, 2.216, 6.548], [7.168, 4.816, 9.823], [1.571, 9.337, 10.244], [2.336, 8.826, 7.284], [8.413, 0.599, 9.483], [1.454, 3.179, 9.851], [7.77, 0.373, 6.386], [4.191, 5.452, 5.914], [5.414, 4.438, 11.6], [1.474, 7.513, 7.761], [5.231, 6.282, 14.39], [8.383, 5.905, 6.208], [7.542, 0.557, 7.982], [5.347, 9.317, 7.734], [9.937, 8.491, 5.998], [5.214, 8.133, 8.849], [2.143, 9.734, 5.923], [10.401, 3.29, 11.814], [7.104, 9.008, 12.279], [3.839, 8.201, 9.738], [0.215, 9.854, 10.997], [5.153, 6.782, 7.934], [8.458, 3.424, 8.073], [0.68, 0.909, 11.272], [2.932, 2.97, 8.988], [5.893, 4.668, 16.386], [5.375, 6.476, 6.336], [7.064, 6.472, 11.891], [8.534, 5.994, 7.833], [1.989, 7.106, 11.685], [9.028, 3.075, 6.575], [10.495, 8.996, 12.327], [9.804, 5.028, 9.858], [8.937, 9.77, 6.087], [10.343, 5.523, 12.893], [9.098, 7.178, 5.461], [3.725, 9.862, 5.482], [1.899, 6.135, 6.981], [9.452, 9.877, 9.9], [8.52, 4.809, 8.943], [6.273, 7.836, 11.598], [2.922, 4.879, 6.742], [5.168, 9.394, 6.106], [10.449, 7.977, 7.452], [6.292, 6.071, 15.599], [0.84, 8.941, 5.219], [6.336, 8.119, 9.988], [9.461, 1.879, 9.64], [4.793, 8.895, 14.54], [0.215, 2.274, 10.58], [6.382, 10.398, 5.673], [2.355, 1.893, 7.934], [2.375, 7.96, 10.373], [3.972, 2.706, 10.193], [7.221, 0.121, 12.302], [8.192, 1.866, 5.878], [4.125, 3.5, 11.628], [2.261, 3.598, 5.95], [1.639, 6.956, 9.275], [8.988, 4.465, 5.723], [9.478, 4.113, 12.905], [6.923, 4.951, 11.402], [3.911, 2.436, 23.356], [9.103, 4.423, 19.817], [2.622, 4.189, 23.726], [10.08, 7.92, 17.194], [1.246, 4.188, 22.256], [0.124, 9.438, 21.96], [7.903, 5.931, 21.766], [7.898, 9.433, 21.765], [8.88, 0.393, 18.9], [3.908, 9.436, 23.357], [1.52, 1.847, 16.956], [5.377, 5.937, 21.958], [5.062, 7.686, 23.777], [6.562, 3.75, 20.122], [2.65, 9.436, 21.774], [0.204, 4.368, 18.531], [5.877, 0.694, 12.979], [5.455, 7.185, 18.542], [2.528, 4.911, 15.151], [7.868, 7.685, 23.718], [1.898, 5.618, 17.81], [3.814, 7.55, 16.987], [1.245, 7.689, 22.258], [10.183, 2.468, 18.983], [2.617, 0.686, 23.728], [7.47, 9.59, 19.594], [1.38, 7.631, 20.068], [3.914, 5.936, 23.354], [6.759, 0.878, 20.157], [6.497, 4.188, 22.251], [1.377, 0.432, 19.949], [10.308, 7.689, 23.781], [5.064, 4.187, 23.779], [2.62, 7.689, 23.729], [3.725, 2.6, 15.342], [9.789, 6.121, 18.09], [9.156, 9.436, 23.349], [2.653, 5.94, 21.773], [0.126, 2.439, 21.96], [5.372, 9.439, 21.961], [4.86, 0.709, 15.94], [9.158, 2.438, 23.35], [8.177, 2.428, 19.664], [0.264, 0.713, 18.306], [5.06, 0.688, 23.781], [5.694, 3.939, 18.37], [7.866, 0.689, 23.714], [10.306, 0.687, 23.778], [2.666, 6.041, 19.694], [5.948, 9.218, 18.339], [7.869, 4.19, 23.727], [6.285, 7.386, 16.549], [6.489, 0.688, 22.249], [7.9, 2.445, 21.766], [2.464, 9.271, 19.473], [0.129, 5.939, 21.965], [10.311, 4.186, 23.78], [7.463, 2.953, 17.765], [1.243, 0.688, 22.256], [9.158, 5.935, 23.352], [1.466, 4.444, 20.098], [6.949, 5.751, 18.472], [6.492, 7.688, 22.248], [8.787, 8.221, 18.782], [5.177, 9.296, 16.422], [9.471, 8.692, 15.418], [6.728, 7.638, 20.175], [2.652, 2.434, 21.774], [8.371, 6.298, 19.648], [5.374, 2.439, 21.96], [7.91, 3.768, 15.898], [4.429, 5.412, 18.951], [1.023, 5.232, 10.98], [9.34, 3.333, 14.323], [9.688, 0.992, 16.076], [9.974, 3.778, 16.633], [7.081, 9.983, 15.85], [0.217, 2.44, 15.611], [3.894, 7.826, 19.71], [8.591, 10.256, 15.078], [4.772, 7.688, 12.226], [3.414, 10.284, 17.839], [0.709, 7.465, 13.57], [5.289, 1.712, 14.382], [2.514, 6.43, 16.183], [4.248, 2.557, 18.159], [0.882, 9.232, 17.937], [4.228, 2.602, 12.974], [7.8, 5.63, 15.172], [3.473, 1.49, 17.02], [0.869, 7.086, 15.83], [1.316, 2.495, 14.17], [6.753, 2.546, 14.848], [2.799, 7.328, 14.207], [2.782, 3.516, 14.066]]}, "structure_after_r2SCAN": {"cell_angstrom": [10.5, 10.5, 29.0], "elements": "O O O O O O O O Si O Si O O O Si O Si O O Si O Si O O Si Si Si O O O Si O O O Si O Si O O O Si O O O O O O O O Si Si Si Si O Si O O O O Si O O Si O Si O Si O O O Si Si Hf O O Hf Hf O O O O Hf O O O O O Hf O Hf O O O O Hf O O Hf O Hf O Hf O O O O O O Hf O O O O Hf Hf Hf O Hf O O Hf O O O Hf O Hf O O O Hf Hf O O Hf O Hf O O O Hf O Hf O Lu O O O O Ti O Ti O O Lu Ti Ti O O O O Ti O O O O Ti", "tags": "00101010110110110010100000011110010101010110100010100010111100111010101121212222121221211112112121121212221122221211212211212212212211211112121111111111111111111111111", "positions_angstrom": [[5.346, 7.885, 5.538], [6.791, 5.822, 5.939], [8.586, 0.585, 13.182], [0.037, 2.566, 6.754], [2.82, 4.426, 11.968], [3.437, 4.273, 8.173], [8.002, 4.236, 12.264], [1.665, 0.792, 5.786], [4.482, 7.78, 13.71], [7.391, 0.805, 10.685], [1.586, 2.216, 6.548], [7.167, 4.857, 9.8], [1.581, 9.399, 10.165], [2.336, 8.826, 7.284], [8.437, 0.656, 9.449], [1.474, 3.215, 9.826], [7.77, 0.373, 6.386], [4.191, 5.452, 5.914], [5.422, 4.625, 11.55], [1.474, 7.513, 7.761], [5.341, 6.496, 14.29], [8.383, 5.905, 6.208], [7.542, 0.557, 7.982], [5.347, 9.317, 7.734], [9.937, 8.491, 5.998], [5.214, 8.133, 8.849], [2.143, 9.734, 5.923], [10.432, 3.361, 11.776], [7.205, 9.159, 12.212], [3.847, 8.223, 9.716], [0.238, 9.923, 10.944], [5.153, 6.782, 7.934], [8.458, 3.424, 8.073], [0.712, 0.965, 11.244], [2.932, 2.97, 8.988], [6.051, 4.953, 16.281], [5.375, 6.476, 6.336], [7.169, 6.602, 11.816], [8.534, 5.994, 7.833], [2.018, 7.197, 11.668], [9.028, 3.075, 6.575], [10.524, 9.069, 12.267], [9.819, 5.019, 9.827], [8.937, 9.77, 6.087], [10.377, 5.641, 12.789], [9.098, 7.178, 5.461], [3.725, 9.862, 5.482], [1.899, 6.135, 6.981], [9.468, 9.929, 9.864], [8.52, 4.809, 8.943], [6.386, 7.976, 11.532], [2.922, 4.879, 6.742], [5.168, 9.394, 6.106], [10.449, 7.977, 7.452], [6.45, 6.333, 15.468], [0.84, 8.941, 5.219], [6.394, 8.202, 9.918], [9.504, 1.92, 9.603], [4.975, 9.126, 14.396], [0.237, 2.329, 10.56], [6.382, 10.398, 5.673], [2.355, 1.893, 7.934], [2.386, 8.031, 10.352], [4.011, 2.748, 10.166], [7.298, 0.277, 12.242], [8.192, 1.866, 5.878], [4.175, 3.629, 11.546], [2.261, 3.598, 5.95], [1.647, 6.989, 9.28], [8.988, 4.465, 5.723], [9.517, 4.238, 12.82], [6.954, 5.075, 11.373], [4.082, 2.771, 23.2], [9.283, 4.74, 19.67], [2.793, 4.524, 23.57], [10.24, 8.244, 17.099], [1.417, 4.523, 22.1], [0.294, 9.773, 21.804], [8.074, 6.266, 21.61], [8.069, 9.768, 21.609], [9.036, 0.72, 18.761], [4.079, 9.771, 23.201], [1.687, 2.143, 16.856], [5.548, 6.272, 21.802], [5.233, 8.021, 23.621], [6.738, 4.095, 19.985], [2.821, 9.771, 21.618], [0.384, 4.674, 18.403], [5.989, 0.892, 12.931], [5.646, 7.491, 18.403], [2.51, 5.187, 14.974], [8.039, 8.02, 23.562], [2.098, 5.887, 17.662], [3.969, 7.844, 16.834], [1.416, 8.024, 22.102], [10.366, 2.78, 18.867], [2.788, 1.021, 23.572], [7.627, 9.921, 19.446], [1.553, 7.952, 19.906], [4.085, 6.271, 23.198], [6.921, 1.204, 20.001], [6.668, 4.523, 22.095], [1.535, 0.746, 19.826], [10.479, 8.024, 23.625], [5.235, 4.522, 23.623], [2.791, 8.024, 23.573], [3.924, 2.978, 15.285], [9.989, 6.441, 17.961], [9.327, 9.771, 23.193], [2.824, 6.275, 21.617], [0.297, 2.773, 21.804], [5.543, 9.773, 21.805], [4.924, 0.959, 15.772], [9.329, 2.772, 23.194], [8.36, 2.75, 19.528], [0.423, 1.02, 18.198], [5.23, 1.022, 23.625], [5.853, 4.239, 18.254], [8.037, 1.024, 23.558], [10.478, 1.022, 23.622], [2.849, 6.371, 19.553], [6.147, 9.518, 18.156], [8.04, 4.524, 23.571], [6.444, 7.665, 16.39], [6.66, 1.023, 22.093], [8.071, 2.78, 21.61], [2.64, 9.596, 19.345], [0.3, 6.274, 21.809], [10.482, 4.521, 23.624], [7.619, 3.248, 17.649], [1.414, 1.023, 22.1], [9.329, 6.27, 23.196], [1.643, 4.776, 19.952], [7.142, 6.064, 18.321], [6.663, 8.023, 22.092], [8.988, 8.547, 18.693], [5.318, 9.575, 16.274], [9.59, 8.946, 15.314], [6.899, 7.96, 20.019], [2.822, 2.769, 21.618], [8.548, 6.61, 19.508], [5.545, 2.773, 21.804], [8.068, 4.037, 15.801], [4.608, 5.73, 18.802], [1.059, 5.318, 10.918], [9.453, 3.502, 14.253], [9.857, 1.234, 15.973], [10.129, 4.056, 16.517], [7.221, 10.318, 15.694], [0.373, 2.69, 15.517], [4.071, 8.15, 19.546], [8.752, 10.521, 14.95], [4.877, 7.857, 12.126], [3.585, 10.592, 17.72], [0.794, 7.58, 13.52], [5.433, 1.987, 14.292], [2.671, 6.71, 16.061], [4.43, 2.833, 18.073], [1.056, 9.559, 17.794], [4.3, 2.76, 12.894], [7.951, 5.882, 15.021], [3.628, 1.798, 16.924], [1.028, 7.383, 15.752], [1.476, 2.685, 14.077], [6.899, 2.812, 14.762], [2.93, 7.595, 14.11], [2.9, 3.76, 13.988]]}, "run_times": ["melt and quench of 2 cells with the learned potential PET-MAD, 64 runs (167 atoms): 2,076 to 5,847 s each on 4 vCPUs (AMD EPYC, Intel Xeon).", "r²SCAN relaxation, 128 runs (167 atoms): 122 to 1,165 s each on 16 vCPUs (AMD EPYC, Intel Xeon).", "HSE06 single point, 4 runs (167 atoms): 754 to 1,381 s each on 16 vCPUs (Intel Xeon)."]}